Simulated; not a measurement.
{"series": "The resistivity of Zr in place of an atom in conductors for wiring", "what_changes": "the conductor, and the site in a compound", "about": "These values are gathered from the members' own records, and the series may have further members that aren't given here. A pair of members is compared in the methods that have both. The methods disagree on it if two put it in opposite orders, each by more than any stated margin, and it's otherwise too close to tell if one is within that margin. Signs are counted likewise. A percentage is null where the mean size is within the margin. Agreement between methods doesn't show that they're right.", "quantities": [{"quantity": "the added resistivity in the dilute limit, in µΩ·cm per at.%, as a mean over directions", "methods_and_checks": ["The cold residual resistivity of a lone relaxed defect, by plane-wave PAW DFT, with no spin–orbit coupling. This method passed its lab check on elemental metals. The main method differed from the measured residual resistivities of 67 solutes and vacancies, in 12 elemental metals, by 30% on average, where our limit for passing is 35%. The 6 vacancies were off by a factor of 1.6 on average (5 too high), and the 12 solutes in cobalt by a factor of 1.6 on average (11 too low). The worst was a magnetic solute, too low by a factor of 4.9 in r²SCAN, but within a quarter in three other functionals. The main method differed from 6 less certain values, among them Ru's only two, by a factor of 2.3 on average. We found no measurement for Rh, Ir or a compound."], "members": [{"member": "Cu: Zr on the Cu site", "r²SCAN": 12.4, "PBEsol": 12.5, "RPBE": 12.2, "LAK": 12.3}, {"member": "Al3Sc: Zr on the Al site", "note": "In r²SCAN it lies 0.5 eV above two separate defects, Zr on the Sc site and Sc on the Al site, so it's probably only metastable against parting into those.", "r²SCAN": 32.2, "PBEsol": 32.7, "RPBE": 31.8, "LAK": 30.7}, {"member": "Al3Sc: Zr on the Sc site", "r²SCAN": 1.68, "PBEsol": 1.62, "RPBE": 1.67, "LAK": 1.69}, {"member": "CoSi2: Zr off the middle of the Co site", "note": "The small cell's value is 21% higher, so the large one's may not have converged. In r²SCAN it's only metastable, since the same atoms are 0.31 eV lower as a pair: Zr on one of Si's sites, near Si on the Co site.", "r²SCAN": 21.1, "PBEsol": 20.4, "RPBE": 20.5, "LAK": 21.5}, {"member": "CoSi2: Zr on the Si site", "r²SCAN": 15.5, "PBEsol": 15.5, "RPBE": 14.7, "LAK": 15.1}, {"member": "CuAl2: Zr bound to a vacancy on the Al site", "note": "A host atom has moved 0.77 Å from its site, so the name says only how the defect began, and the method is less reliable for it.", "r²SCAN": 12.3, "PBEsol": 11.7, "RPBE": 11.2, "LAK": 12.3}, {"member": "CuAl2: Zr bound to a vacancy on the Cu site", "note": "A host atom has moved 0.77 Å from its site, so the name says only how the defect began, and the method is less reliable for it. Even the large cell's outer half moves by 0.03 Å (rms), where under 0.01 is usual, so the defect's resistivity and energy may depend on the cell. In r²SCAN it lies 1.7 eV above two separate defects, Zr bound to a vacancy on the Al site and Al on the Cu site, so it's probably only metastable against parting into those.", "r²SCAN": 16.2, "PBEsol": 15.0, "RPBE": 14.2, "LAK": 16.3}, {"member": "Mo: Zr on the Mo site", "r²SCAN": 1.21, "PBEsol": 1.1, "RPBE": 1.14, "LAK": 1.42}, {"member": "NiAl: Zr on the Al site", "r²SCAN": 7.96, "PBEsol": 8.12, "RPBE": 7.77, "LAK": 7.73}, {"member": "NiAl: Zr on the Ni site", "note": "Its r²SCAN energy of formation is about 0.3 eV lower than in the small cell, and so may not have converged. In r²SCAN it lies 0.2 eV above two separate defects, Zr on the Al site and Al on the Ni site, so it's probably only metastable against parting into those.", "r²SCAN": 19.5, "PBEsol": 19.6, "RPBE": 19.3, "LAK": 19.3}, {"member": "NiSi: Zr on the Ni site", "r²SCAN": 45.1, "PBEsol": 44.9, "RPBE": 45.0, "LAK": 45.3}, {"member": "NiSi: Zr on the Si site", "r²SCAN": 22.4, "PBEsol": 22.2, "RPBE": 21.6, "LAK": 22.3}, {"member": "Rh: Zr on the Rh site", "note": "Its r²SCAN energy of formation is about 0.3 eV lower than in the small cell, and so may not have converged.", "r²SCAN": 2.69, "PBEsol": 2.65, "RPBE": 2.69, "LAK": 2.81}, {"member": "Ru: Zr on the Ru site", "r²SCAN": 4.45, "PBEsol": 4.43, "RPBE": 4.45, "LAK": 4.53}, {"member": "RuAl: Zr on the Al site", "r²SCAN": 4.12, "PBEsol": 4.13, "RPBE": 4.07, "LAK": 4.15}, {"member": "RuAl: Zr on the Ru site", "note": "The small cell's value is 20% lower, so the large one's may not have converged. Its r²SCAN energy of formation is about 0.3 eV lower than in the small cell, and so may not have converged. In r²SCAN it lies 0.4 eV above two separate defects, Zr on the Al site and Al on the Ru site, so it's probably only metastable against parting into those.", "r²SCAN": 8.93, "PBEsol": 9.29, "RPBE": 9.34, "LAK": 8.89}, {"member": "Ta: Zr on the Ta site", "note": "Spin–orbit coupling, which these values lack, raises the small cell's by 19%.", "r²SCAN": 1.03, "PBEsol": 0.887, "RPBE": 0.966, "LAK": 1.26}, {"member": "TiSi2: Zr on the Si site", "note": "In r²SCAN it lies 0.2 eV above two separate defects, Zr on the Ti site and Ti on the Si site, so it's probably only metastable against parting into those.", "r²SCAN": 33.4, "PBEsol": 33.8, "RPBE": 33.4, "LAK": 32.7}, {"member": "TiSi2: Zr on the Ti site", "r²SCAN": 0.507, "PBEsol": 0.484, "RPBE": 0.508, "LAK": 0.515}, {"member": "Al: Zr on the Al site", "r²SCAN": 6.67, "PBEsol": 6.05, "RPBE": 5.89, "LAK": 6.88}, {"member": "Co: Zr on the Co site"}, {"member": "W: Zr on the W site", "note": "Spin–orbit coupling, which these values lack, raises the small cell's by 40%.", "r²SCAN": 1.85, "PBEsol": 1.6, "RPBE": 1.72, "LAK": 2.31}, {"member": "Ag: Zr on the Ag site", "r²SCAN": 13.2, "PBEsol": 13.6, "RPBE": 13.1, "LAK": 12.6}, {"member": "Au: Zr on the Au site", "r²SCAN": 11.6, "PBEsol": 11.9, "RPBE": 11.6, "LAK": 11.1}, {"member": "Ni: Zr on the Ni site"}, {"member": "Pd: Zr on the Pd site"}, {"member": "Pt: Zr on the Pt site"}, {"member": "V: Zr on the V site"}]}]}